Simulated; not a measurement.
{"formula": "Ba3Bi2O7", "space_group": "I4/mmm", "property": "electron–phonon coupling and superconductivity", "method": {"name": "An attempt at harmonic phonons and their coupling to the electrons by linear response in r²SCAN, without spin–orbit coupling", "program": "dft", "known_error": "In our tests, several metals that have been made had an imaginary phonon in PBEsol, and of the 48 that didn't, three had one in r²SCAN."}, "caution": "The crystal's structure or ground state is in some doubt; see the notes after the results.", "values": {"electron_phonon_coupling_lambda": null, "superconducting_temperature_K": null}, "structure": {"cell": {"a": 4.376, "c": 22.163}, "sites": [["Ba", "2a", 0, 0, 0], ["Ba", "4e", 0, 0, 0.186], ["Bi", "4e", 0, 0, 0.3998], ["O", "2b", 0, 0, 0.5], ["O", "4e", 0, 0, 0.3006], ["O", "8g", 0, 0.5, 0.0987]], "relaxed_in": "r²SCAN", "starting_structure": "a calculated one from the Alexandria database"}, "ground_state": {"method": "r²SCAN", "program": "dft", "energy_above_hull_meV_per_atom": 21, "magnetic_order": "none"}, "notes_on_the_results": {"notes": ["No value is given. In r²SCAN it has an imaginary harmonic phonon, of 31.9i meV at q = (0.33, 0.33, 0) in the reciprocal axes of the cell that is given. The crystal may distort, or be held by its atoms' own motion, or the functional may be wrong. In that phonon, O has 100% of the atoms' mean square displacement. That displacement is 57% in the plane of a and b and 43% along c. Of the mean square motion between O and its nearest neighbours (Bi), 98% is along the bonds and the rest across them. Spin–orbit coupling is left out, which may matter with Bi.", "The remaining notes are on the crystal's structure and ground state.", "The crystal lies 21 meV per atom above another structure of this formula, one built by analogy with a form of Ba₃Sn₂O₇, in space group P2_1/m.", "By the formula's charges, its Bi has a partly filled s shell, so in the real crystal those ions may split into two valences and open a gap. In our tests BaBiO₃, SrBiO₃ and BiO₂ were metals with one Bi site, but had gaps in lower forms with two."]}, "run_times": {"this_property": ["r²SCAN single point, 2 runs (12 atoms): 7 s (49 k-points) and 25 s (512 k-points) on 4 vCPUs (AMD EPYC).", "r²SCAN relaxation (12 atoms, 243 k-points, 2 steps): 8 s on 4 vCPUs (Intel Xeon 6975P-C).", "r²SCAN DFPT electron–phonon coupling with its ground state, Boltzmann resistivity and Eliashberg equations, stopped early after an imaginary phonon (12 atoms, 243 k-points, 9-point q-mesh): 2.1 min on 60 vCPUs (Intel Xeon).", "Together these used 2.2 vCPU-hours."]}}